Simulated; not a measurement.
{"formula": "Ag4ZnGa2", "space_group": "Immm", "property": "plasma frequency and Fermi velocity", "method": {"name": "r²SCAN", "program": "The DFT code and BoltzTraP2 26.3.1", "known_error": "In our tests on 28 metals, its plasma frequencies missed the measured ones by 13% in the median and were mostly too high, most of all in the magnets Fe and FeSn, at 1.7 and 2.6 times the measured."}, "notes": ["BoltzTraP2 interpolated the bands from 2186 irreducible k-points. The sums over the Fermi surface are at 300 K, without spin–orbit coupling. The plasma frequency is Drude's, unscreened. All electrons are taken to have one mean free path λ, which isn't calculated. Correlations that make electrons heavier are left out."], "values": {"plasma_frequency_eV": 6.93, "rms_fermi_velocity_1e5_m_per_s": 10.9, "resistivity_times_mean_free_path_1e-16_ohm_m2": 11.8, "lowest_plasma_frequency_eV": 6.62, "highest_plasma_frequency_eV": 7.31, "resistivity_times_mean_free_path_along_best_axis_1e-16_ohm_m2": 11.0, "resistivity_times_mean_free_path_along_worst_axis_1e-16_ohm_m2": 12.3}, "structure": {"cell": {"a": 2.87, "b": 4.766, "c": 17.269}, "sites": [["Ag", "4i", 0, 0, 0.1353], ["Ag", "4i", 0, 0, 0.4178], ["Zn", "2b", 0, 0.5, 0.5], ["Ga", "4j", 0.5, 0, 0.2765]], "relaxed_in": "r²SCAN", "starting_structure": "a calculated one from the Alexandria database"}, "ground_state": {"method": "r²SCAN", "program": "dft", "energy_above_hull_meV_per_atom": 53, "magnetic_order": "none"}, "notes_on_the_results": {"notes": ["The plasma frequency is 7.31 eV along c, 6.83 along b and 6.62 along a, with a root mean square of 6.93. On their own k-mesh, these sums have 0.26 states per eV and atom at the Fermi level.", "The resistivity times λ is 11.0 × 10⁻¹⁶ Ω m² along c, 12.3 along b and 12.3 along a, with a harmonic mean of 11.8."]}, "run_times": {"this_property": ["r²SCAN single point with band energies (7 atoms, 392 k-points, bands at 141 k-points): 22 s on 4 vCPUs (AMD EPYC).", "r²SCAN single point with band energies, 7 runs (7 atoms, 392 k-points): from 9 s (bands at 312 k-points) to 19 s (bands at 1,093 k-points) on 16 vCPUs (AMD EPYC), summing to 95 s.", "BoltzTraP2, band interpolation and Boltzmann transport, 4 runs (7 atoms, 5 bands): from 11 s (792 irreducible k-points) to 30 s (2,186 irreducible k-points) on 4 vCPUs (AMD EPYC), summing to 65 s.", "Together these used 31 vCPU-minutes."]}}